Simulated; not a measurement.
{"formula": "Cs2Ge4O9", "space_group": "P6_3/m", "property": "spin–orbit splittings at the band edges", "method": {"name": "r²SCAN with spin–orbit coupling", "program": "dft", "known_error": "In our tests on 11 semiconductors with no atom heavier than tellurium, r²SCAN's split-off energies were typically 5% under the measured ones (in Carrier and Wei, arXiv:cond-mat/0403409), while its gaps are usually too narrow, and its spin splittings have had only one test against measurement (Sakano et al., arXiv:1205.3005)."}, "notes": ["The bands, and so the gap, were made self-consistent with spin–orbit coupling, with no atom moved.", "The crystal has an inversion, which with time reversal keeps every level twofold, so no band's spins are split.", "The remaining notes are on the crystal's structure and ground state.", "The gap in r²SCAN is typically 20 to 30% too narrow, by our tests."], "structure": {"cell": {"a": 7.143, "c": 10.168}, "sites": [["Cs", "4f", "1/3", "2/3", 0.0572], ["Ge", "2b", 0, 0, 0], ["Ge", "6h", 0.3632, 0.142, 0.25], ["O", "6h", 0.4983, 0.4281, 0.25], ["O", "12i", 0.0285, 0.7959, 0.604]], "relaxed_in": "r²SCAN", "starting_structure": "a guess, made by putting other elements into another crystal's structure, and relaxing or resizing it with learned potentials"}, "values": {"r²SCAN_gap_without_the_coupling_eV": 3.52, "r²SCAN_gap_with_the_coupling_eV": 3.52, "valence_top_at": "M", "conduction_bottom_at": "Γ", "valence_spin_splitting_meV": 0, "valence_spin_splitting_coefficient_α_eV_Å": 0, "conduction_spin_splitting_meV": 0, "conduction_spin_splitting_coefficient_α_eV_Å": 0}, "ground_state": {"method": "r²SCAN", "program": "dft", "energy_above_hull_meV_per_atom": 0, "magnetic_order": "none"}, "notes_on_the_results": {"notes": ["Without the coupling, neither edge is a threefold level that lies clear of the other bands, so no split-off energy is given."]}, "run_times": {"this_property": ["r²SCAN+SOC single point with band energies (30 atoms, 48 k-points, with a search for the band edges over many further k-points): 29 s on 16 vCPUs (Intel Xeon)."]}}